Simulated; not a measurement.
{"formula": "IrSbP", "space_group": "P2_1/c", "property": "dielectric response", "method": {"name": "r²SCAN perturbation theory, at 0 K", "program": "dft"}, "notes": ["In our tests on crystals that have gaps under 1.5 eV and no Pb or Bi, the electronic permittivity was up to 40% off.", "The indices and the reflectance, at normal incidence, hold well below the gap and above the vibrations, and the polarisability is by Clausius and Mossotti's relation. A single permittivity is a mean over directions, and the single index and the reflectance follow from the mean electronic permittivity. The principal indices are listed lowest first, and the birefringence is their spread.", "Tensors have x along a and y in the plane of a and b, and a Born tensor is that of the atom at its site's listed position, with a row for each direction of the field.", "The listed frequencies are harmonic, at Γ and transverse, with each degenerate set given once. Stability away from Γ wasn't calculated.", "The values leave out spin–orbit coupling."], "caution": "Some of these results are doubtful; see the notes after them.", "values": {"static_permittivity": 24.6, "electronic_permittivity": 17.4, "ionic_permittivity": 7.19, "refractive_index": 4.18, "principal_refractive_indices": [4.083, 4.137, 4.308], "birefringence": 0.225, "reflectance_below_the_gap": 0.377, "electronic_polarisability_Å3_per_formula_unit": 11.3, "static_permittivity_tensor": [[24.1, 0, 0.6], [0, 25.2, 0], [0.6, 0, 24.7]], "electronic_permittivity_tensor": [[17.0, 0, 0.2], [0, 18.6, 0], [0.2, 0, 16.8]], "born_charges_e": [{"site": "Ir", "mean": -5.47, "tensor": [[-5.51, -0.58, -0.27], [-0.62, -5.12, 0.42], [-0.12, 0.18, -5.78]]}, {"site": "Sb", "mean": 2.95, "tensor": [[2.77, -0.07, 0.31], [0.07, 2.76, -0.21], [-0.09, 0.06, 3.31]]}, {"site": "P", "mean": 2.52, "tensor": [[2.74, -0.28, -0.05], [-0.31, 2.35, 0.05], [0.21, -0.14, 2.48]]}], "infrared_active_frequencies_cm-1": [117, 130, 155, 166, 169, 182, 184, 196, 196, 323, 324, 362, 369, 415, 418], "permittivity_that_each_adds": [0.0, 0.39, 0.04, 0.33, 1.58, 0.37, 1.18, 0.67, 1.01, 0.04, 0.72, 0.3, 0.19, 0.08, 0.27], "other_optical_frequencies_cm-1": [101, 103, 121, 122, 161, 162, 176, 180, 180, 189, 207, 217, 300, 306, 353, 383, 408, 461], "highest_polar_longitudinal_frequency_cm-1": 429}, "structure": {"cell": {"a": 6.246, "b": 6.19, "c": 6.265, "beta": 112.44}, "sites": [["Ir", "4e", 0.2058, 0.0168, 0.2018], ["Sb", "4e", 0.3434, 0.623, 0.1372], ["P", "4e", 0.1487, 0.136, 0.8254]], "relaxed_in": "r²SCAN", "starting_structure": "a calculated one from the Alexandria database"}, "ground_state": {"method": "r²SCAN", "program": "dft", "energy_above_hull_meV_per_atom": 0, "magnetic_order": "none"}, "notes_on_the_results": {"notes": ["The k-mesh may be coarse for the vibrations. It wasn't refined further, since a small error in their forces would change the static permittivity by under 4%.", "The least direct gap is only 1.15 eV in r²SCAN, whose gaps are usually too narrow, so the electronic permittivity and the figures that grow with it may be too large. In our tests r²SCAN's ε∞ was 7% above measurement in GaAs, but 29% in Cu₂O, whose band edge has d states.", "Of the 7.19 that the ions add to the mean permittivity, 1.58 comes from the vibration at 169 cm⁻¹ (kinetic energy 59% Sb and 39% Ir), 1.18 from that at 184 cm⁻¹ (73% Sb and 26% Ir) and 1.01 from that at 196 cm⁻¹ (72% Sb and 28% Ir). The lowest vibration that adds 0.1 or more is at 130 cm⁻¹ (48% Ir and 47% Sb), and adds 0.39. The polar vibrations' mean frequency, weighted by what each adds and taken over inverse squares, is 192 cm⁻¹.", "The lowest optical vibration's kinetic energy is 55% Sb and 39% Ir, and the highest one's 97% P.", "The structure's symmetry forbids piezoelectricity.", "The remaining notes are on the crystal's structure and ground state.", "Without spin–orbit coupling, a narrow gap in r²SCAN of a compound of Sb, Te, Hg or Tl can be too wide as well as too narrow."], "on_the_method": {"known_error": "In our tests against measurements, in r²SCAN, electronic permittivities over 5, in transition metals' compounds, were typically 16% too high (12 crystals), and static ones from 20 to 40 were 16% off (20, mostly measured at room temperature)."}}, "run_times": {"this_property": ["r²SCAN DFPT Γ-point phonons, permittivity and Born charges with their ground state (12 atoms, 5×5×5 k-mesh, further k-points of its own for the field's response): 1.9 min on 16 vCPUs (AMD EPYC)."]}}